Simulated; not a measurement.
{"formula": "Sr2Ti2O5", "space_group": "P4/mmm", "property": "surface energy and work function", "of": {"face": "(1 0 1)", "terminations": ["Sr, with TiO at 0.83 Å beneath it as cut", "TiO, with O at 0.11 Å beneath it as cut"]}, "method": {"name": "r²SCAN on a slab", "program": "dft", "known_error": "In our r²SCAN tests on four faces of Fe and Ni, work functions were 0.25 to 1.0 eV too low, and Fe's mean surface energy matched measurement; other magnets' are untested."}, "notes": ["The slab was started in the crystal's magnetic order, and no other was tried at the face.", "The surface stress is rough: in our test on one face of a metal, it went from 0.8 to 1.9 N/m with the mesh and the thickness.", "The cut breaks 23.8 Sr–O (2.64 to 2.84 Å) and 5.9 Ti–O (1.96 Å) bonds per nm², for the two new faces together.", "The slab's two sides differ, so its energy and stress are their means, and any pair of numbers is in the order of the terminations.", "The slab's atoms weren't shaken in DFT, so any distortion that orders the orbitals at the face may have been missed. In our tests with a U on six faces whose ions have a choice of orbitals, shaking lowered two surface energies, by 12 and 23%.", "The slab is bare and stoichiometric. A learned potential (PET-OMat) chose its cut and starting positions, from which r²SCAN relaxed it, with its middle held. A reconstruction may have been missed, and no other thickness was tried.", "The remaining notes are on the crystal's structure and ground state.", "Without a U, r²SCAN can turn an insulating oxide or halide with moments into a metal.", "r²SCAN can give a metal moments that are too large, or that the real one lacks, and can choose the wrong order."], "caution": "Some of these results are doubtful; see the notes after them.", "values": {"mean_surface_energy_J_per_m2": 1.18, "work_function_eV": [2.63, 2.88], "mean_tensile_surface_stress_averaged_over_directions_N_per_m": 1.1, "outer_atoms_move_out_from_slab_middle_A": [{"Sr": -0.24}, {"Ti": -0.11, "O": 0.19}]}, "structure": {"cell": {"a": 3.921, "c": 7.63}, "sites": [["Sr", "1a", 0, 0, 0], ["Sr", "1b", 0, 0, 0.5], ["Ti", "2h", 0.5, 0.5, 0.2553], ["O", "1c", 0.5, 0.5, 0], ["O", "4i", 0, 0.5, 0.2689]], "relaxed_in": "r²SCAN", "starting_structure": "a calculated one from the Open Quantum Materials Database", "slab": {"atoms": 54, "thickness_A": 10.5, "surface_cell": {"a": 3.92, "b": 17.16, "gamma": 90.0}}}, "ground_state": {"method": "r²SCAN", "program": "dft", "energy_above_hull_meV_per_atom": 61, "magnetic_order": "antiferromagnetic"}, "notes_on_the_results": {"notes": ["Those differ slightly, which adds to the error of any difference between the runs, and can by itself fail a check.", "In r²SCAN+U (U = 1.4 eV on Ti) the crystal is a metal. Here it's relaxed and cut without the U, which our slabs keep only for closed shells, or for magnets with a clear gap. The slab's d or f electrons may still have settled in other orbitals than the crystal's, which isn't checked directly.", "Another cut of this face gives 1.14 J/m²."]}, "run_times": {"this_property": ["The learned potential PET-OMat, first guess at the structure, which DFT may not use (18 atoms): 10 s on 4 vCPUs (AMD EPYC).", "The learned potential PET-OMat, screening and relaxations of candidate slabs, 4 runs: from 25 s (at most 96 atoms, 1 face) to 4.3 min (at most 96 atoms, 9 faces) on 16 vCPUs, summing to 8.0 min.", "r²SCAN relaxation in a fixed cell, 3 runs (spin-polarised, cell with vacuum): from 6.3 min (54 atoms, 30 k-points, 9 steps) to 7.5 min (36 atoms, 50 k-points, 8 steps) on 16 vCPUs (Intel Xeon), summing to 21 min.", "r²SCAN single point, 6 runs (spin-polarised): from 51 s (18 atoms, 952 k-points) to 9.4 min (54 atoms, 56 k-points, cell with vacuum) on 16 vCPUs, summing to 25 min.", "r²SCAN relaxation in a fixed cell (54 atoms, 30 k-points, spin-polarised, cell with vacuum, 6 steps): 54 min on 16 vCPUs (Intel Xeon).", "r²SCAN single point (54 atoms, 56 k-points, spin-polarised, cell with vacuum): 17 min on 16 vCPUs (Intel Xeon).", "Together these used 33 vCPU-hours.", "These runs were for 4 cuts of its faces together."]}}